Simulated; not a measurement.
{"formula": "Ti5MnCo4", "space_group": "P4/mmm", "property": "plasma frequency and Fermi velocity", "method": {"name": "r²SCAN", "program": "The DFT code and BoltzTraP2 26.3.1", "known_error": "In our tests on 28 metals, its plasma frequencies missed the measured ones by 13% in the median and were mostly too high, most of all in the magnets Fe and FeSn, at 1.7 and 2.6 times the measured."}, "notes": ["BoltzTraP2 interpolated the bands from 952 irreducible k-points. The sums over the Fermi surface are at 300 K, without spin–orbit coupling. The plasma frequency is Drude's, unscreened. All electrons are taken to have one mean free path λ, which isn't calculated. Correlations that make electrons heavier are left out.", "These are the figures of the magnetic order that is given, and can change much with that order.", "The remaining notes are on the crystal's structure and ground state.", "r²SCAN can give a metal moments that are too large, or that the real one lacks, and can choose the wrong order."], "caution": "The crystal's structure or ground state is in some doubt; see the notes after the results.", "structure": {"cell": {"a": 2.979, "c": 14.892}, "sites": [["Ti", "1a", 0, 0, 0], ["Ti", "2g", 0, 0, 0.2016], ["Ti", "2g", 0, 0, 0.404], ["Mn", "1d", 0.5, 0.5, 0.5], ["Co", "2h", 0.5, 0.5, 0.1007], ["Co", "2h", 0.5, 0.5, 0.2993]], "relaxed_in": "r²SCAN", "starting_structure": "a calculated one from the Alexandria database"}, "values": {"plasma_frequency_eV": 3.62, "rms_fermi_velocity_1e5_m_per_s": 3.66, "resistivity_times_mean_free_path_1e-16_ohm_m2": 14.7, "lowest_plasma_frequency_eV": 2.9, "highest_plasma_frequency_eV": 3.93, "resistivity_times_mean_free_path_along_best_axis_1e-16_ohm_m2": 12.7, "resistivity_times_mean_free_path_along_worst_axis_1e-16_ohm_m2": 21.9, "spin_polarisation_of_current_percent": 47}, "ground_state": {"method": "r²SCAN", "program": "dft", "energy_above_hull_meV_per_atom": 0, "magnetic_order": "ferromagnetic", "kind_of_order_is_decided_in_this_method": false}, "notes_on_the_results": {"notes": ["The plasma frequency is 3.93 eV in the ab plane and 2.90 along c, with a root mean square of 3.62.", "The resistivity times λ is 12.7 × 10⁻¹⁶ Ω m² in the ab plane and 21.9 along c, with a harmonic mean of 14.7.", "The mean plasma frequency is 3.10 eV for the majority spin and 1.86 eV for the minority spin, which add in squares. In these sums the two spins have 0.39 and 0.11 states per eV and atom, with root-mean-square velocities of 3.55 and 4.03 × 10⁵ m/s. With one relaxation time, the current's spin polarisation is 47%, in favour of the majority spin.", "The remaining notes are on the crystal's structure and ground state.", "The magnetic order is undecided, since the lowest states are too close to rank with confidence."]}, "run_times": {"this_property": ["r²SCAN single point with band energies, 8 runs (10 atoms, 676 k-points, spin-polarised): from 17 s (bands at 77 k-points) to 35 s (bands at 320 k-points) on 16 vCPUs (AMD EPYC), summing to 3.8 min.", "BoltzTraP2, band interpolation and Boltzmann transport, 4 runs (10 atoms, 17 bands): from 7 s (77 irreducible k-points) to 13 s (952 irreducible k-points) on 4 vCPUs (Intel Xeon), summing to 35 s.", "Together these used 63 vCPU-minutes."]}}